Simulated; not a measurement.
{"property": "binding of a point defect to a dislocation", "host": "GaP", "host_structure": "zinc-blende", "dislocation": "30° Shockley partial", "burgers_vector": "1/6⟨112⟩, 2.23 Å long", "line": "⟨110⟩", "glide_plane": "{111}", "core": "P core", "form": "glide set, with its core atoms paired along the line", "defect": "As in place of Ga", "series": ["Substitutes for Ga, and its vacancy, at the 30° Shockley partial (P core) in GaP, by defect", "As in place of Ga at the dislocations of GaP, by dislocation"], "definition": "The defect's energy in the perfect crystal less that at its best place found at the core, each over the same cell without it, so that a positive value means attraction. The defect is defined by the atoms added and removed, and may take any shape. The main value has the Fermi level at the middle of each method's own gap, and on each side the charge that HSE06 makes stable there, among those found. The cores' own bands keep their filling.", "cell": "A periodic cell of 576 atoms, 15.4 Å long along the line, has two straight dislocations of opposite sign, joined by a ribbon of intrinsic stacking fault. Each lies 19 Å from the nearest other, and the cell was strained to cancel its mean stress, except along the line. The two cores are chemically unlike, and can carry opposite charges, which shifts each one's electrostatic potential. One dislocation takes the defect.", "method": "Plane-wave PAW DFT in our DFT code, at 0 K, with no vibrations or spin–orbit coupling. Every run has a cutoff of 330 eV (the middle of its fade, and below the program's default for many elements) and Gaussian smearing of 0.01 eV. r²SCAN relaxed the structures, at its own lattice. The values in HSE06 and a dielectric-dependent r²SCAN hybrid (10.7% exact exchange, which is 1/ε∞ in r²SCAN) are single points on those. Each supercell's energy follows our DFT code's search for lower electronic states, magnetic ones included. The reference is a perfect supercell of 576 atoms with the same length along the line. Forces are under 0.02 eV/Å, at the k-point (¼, ¼, ¼). Charged cells have Kumagai and Oba's correction, with r²SCAN's static permittivity (a mean of 11.4), and the two cells are aligned by the potential at the atoms farthest from the cores. A charge counts only where our own test finds its carriers bound to the defect, and not spread through the cell or along a core. A carrier that only a hybrid's own relaxation would trap is missed.", "search": "At the core the learned potential PET-MAD made 67 relaxations, from unlike sites and from random leaps. At each charge of the main search another learned potential relaxed 47 starts. DFT relaxed 31 structures: the lowest of those and some sites picked for their strain or bonding, and at other charges its own lowest and some with a bond opened. The perfect crystal was searched likewise, with 13 in DFT.", "known_errors": "This kind of calculation missed its small check against measurements. In Si, r²SCAN binds neutral O 44% and neutral B 90% more strongly than measured, and neutral Au 53% more weakly, though measurements average over sites. A weaker check of sites, mostly against images of nitride alloys, passed with 9 of 10: in eight cases in GaN, AlN and diamond (four from one experiment) r²SCAN puts the solute on the observed side of the core, as its size alone would, and in GaN it picks the dislocation that gathers more Al, but not the one that gathers more Mg. Binding energies in other hosts, and the charge levels, are unchecked. In 15 repeats, a cell with 1.8 times the atoms changed r²SCAN's binding by 0.025 eV (3%) on average, and by up to 0.08 eV (20%) for a charged dopant in GaAs. In 5, a longer line changed it by 0.016 eV (1%) on average. In 29 random cases, two searches from different seeds, one twice as wide and neither with exchanges of atoms, gave main values within 0.05 eV in 25. For a vacancy and an interstitial in SiC they differed by 0.6 and 0.7 eV (19 and 66%). In 6 cases the energy at some charge differed by over 0.1 eV, so the other charges and the levels are less sure. On 67 bindings in 14 semiconductors, r²SCAN in VASP differed by 0.024 eV (2%) on average, and at most by 0.18 eV (43%), for Cu in InP. That leaves out five in which VASP ended in another spin state, and those in which it gave no value. In 58 tests of r²SCAN, PBEsol and RPBE on small cells, these settings gave forces within 0.5% of those at 600 eV with the default cores.", "charge": {"at_the_core": 0, "in_the_perfect_crystal": 1}, "binding_energy_eV": {"r²SCAN": 1.27, "HSE06": 1.23, "dielectric-dependent r²SCAN hybrid": 1.26}, "by_charge": {"+2": {"r²SCAN at the core": "4 P at 2.30–2.36 Å, 0.0 μB, but not stable while the clean core is neutral, so the core itself may hold these carriers", "r²SCAN in the perfect crystal": "4 P at 2.36 Å, 0.0 μB"}, "+1": {"r²SCAN at the core": "4 P at 2.33–2.51 Å, 1.0 μB, and metastable, as freeing carriers to a band gains 0.18 eV", "r²SCAN in the perfect crystal": "4 P at 2.44–2.45 Å, 1.0 μB"}, "0": {"r²SCAN at the core": "4 P at 2.42–2.63 Å, 0.0 μB", "r²SCAN in the perfect crystal": "4 P at 2.50–2.52 Å, 0.0 μB", "binding_eV": {"r²SCAN": 1.21, "HSE06": 1.3}}, "−1": {"r²SCAN at the core": "4 P at 2.34–2.81 Å, 1.0 μB, but not stable while the clean core is neutral, so the core itself may hold these carriers", "r²SCAN in the perfect crystal": "4 P at 2.47–2.78 Å, 1.0 μB"}, "−2": {"r²SCAN at the core": "4 P at 2.33–2.54 Å, 0.0 μB, but not stable while the clean core is neutral, so the core itself may hold these carriers", "r²SCAN in the perfect crystal": "4 P at 2.45–3.04 Å, 0.0 μB, and metastable, as freeing carriers to a band gains 0.09 eV"}}, "charge_levels": {"about": "Transitions between the charges that count, in eV above the perfect crystal's valence edge, so with no shallow, hydrogen-like ones. HSE06 has only the charges that r²SCAN makes stable in or near its gap, at the core or in the crystal. The core's are given only within the window in which the clean core stays neutral, as judged by the clean array's bands and by opening a bond to trap two carriers.", "r²SCAN": {"crystal's_gap": 1.85, "in_the_perfect_crystal": {"+2/+1": 0.43, "+1/0": 0.87}, "window": [0.29, 1.0], "at_the_core": "none found", "binding_eV_with_the_Fermi_level_at_the_window's_ends": [0.49, 1.21]}, "HSE06": {"crystal's_gap": 2.23, "in_the_perfect_crystal": {"+2/+1": 0.8, "+1/0": 1.19, "0/−1": 2.19}, "window": [0.36, 1.34], "at_the_core": "none found", "binding_eV_with_the_Fermi_level_at_the_window's_ends": [0.03, 1.3]}}, "by_place": {"about": "r²SCAN's binding at each unlike place that it relaxed, with the charge 0 there and in the perfect crystal.", "columns": ["x from the core's middle (Å)", "y", "the clean site's volume (% over the crystal's)", "nearest atoms", "binding (eV)"], "rows": [[1.6, 0.0, 9.5, "4 P at 2.42–2.63 Å", 1.21], [-2.0, 0.0, 8.9, "4 P at 2.44–2.61 Å", 1.2], [-2.4, 0.4, 0.5, "4 P at 2.37–2.67 Å", 0.75], [2.0, 0.4, -0.3, "4 P at 2.37–2.62 Å", 0.71], [1.8, 0.1, -0.3, "4 P at 2.27–2.43 Å", 0.47], [5.4, 0.4, -1.7, "4 P at 2.36–2.53 Å", 0.47], [0.9, -6.4, -2.9, "4 P at 2.36–2.56 Å", 0.15], [-8.6, 9.7, 0.2, "4 P at 2.49–2.54 Å", 0.02, "between the dislocations"], [0.3, -5.8, -2.9, "3 P at 2.30–2.32 Å", -0.44]]}, "structures_in_r²SCAN": {"about": "Of the main states. Atoms are given in Å from the guest, with z along the line, and at the core y normal to {111}. The crystal's nearest neighbours are 2.36 Å apart. A Löwdin charge depends on its basis, and suits only a comparison of the two places.", "clean_core": {"period_ang": 7.71, "in_7.71_ang_of_line": {"rings_of_3_4_5_or_7_atoms": {"5": 3}, "atoms_without_their_four_usual_neighbours": {"P bonded to 3 Ga and 1 P": 2}}, "shortest_and_longest_bonds_ang": {"Ga–P": [2.31, 2.46], "P–P": [2.26, 2.26]}, "least_and_greatest_bond_angle_deg": [90, 126]}, "at_the_core": {"ang_from_the_core's_middle": 1.6, "side": "level with its middle", "clean_site's_Voronoi_volume_percent_over_the_crystal's": 9.5, "clean_site's_neighbours": {"P": 4}, "nearest_atoms": "4 P at 2.42–2.63 Å", "ang_off_its_site": 0.4, "host_atoms_that_moved_over_0.3_bonds": 0, "Lowdin_charge_e": 0.24, "moment_added_to_the_cell_muB": 0.0, "atoms": ["As 0.00 0.00 0.00", "P 0.00 2.41 -0.25", "P 1.47 -0.57 -1.85", "P 1.31 -0.62 1.96", "P -1.90 -0.78 1.65", "Ga -1.87 -3.01 0.76", "Ga 1.46 -2.94 -1.61", "Ga -1.25 3.17 1.61", "Ga 0.36 0.17 -3.80", "P -0.77 -3.64 -1.32", "Ga 0.21 0.14 3.95", "Ga 2.25 3.28 -0.15", "Ga 1.44 -3.02 2.22", "Ga 3.54 0.17 1.94", "Ga -3.93 0.16 1.07", "Ga 3.65 0.21 -1.90", "Ga -1.22 3.21 -2.28"]}, "in_the_perfect_crystal": {"nearest_atoms": "4 P at 2.44–2.45 Å", "ang_off_its_site": 0.0, "host_atoms_that_moved_over_0.3_bonds": 0, "Lowdin_charge_e": 0.32, "moment_added_to_the_cell_muB": 1.0, "guest's_Hirshfeld_moment_muB": 0.1, "charge_correction_eV": 0.07, "atoms": ["As 0.00 0.00 0.00", "P 0.00 2.44 0.00", "P 1.15 -0.81 2.00", "P 1.15 -0.81 -2.00", "P -2.31 -0.81 0.00", "Ga -0.02 0.02 -3.89", "Ga -0.02 0.02 3.89", "Ga 1.11 -3.19 1.93", "Ga 1.11 -3.19 -1.93", "Ga -1.13 3.16 -1.96", "Ga -1.13 3.16 1.96", "Ga -2.23 -3.19 0.00", "Ga 2.27 3.16 0.00", "Ga -3.36 0.02 1.96", "Ga -3.36 0.02 -1.96", "Ga 3.38 0.02 1.93", "Ga 3.38 0.02 -1.93"]}}, "run_times": ["r²SCAN relaxation of the host alone in the dipole's cell, with a search for lower electronic states, in our DFT code (576 atoms): 46 s on one H200.", "a search of a defect's sites and shapes, with the learned potential PET-MAD, 2 runs (576 atoms): 115 to 140 s each on 16 vCPUs (Intel Xeon).", "r²SCAN relaxation of the defect in the dipole's cell, with a search for lower electronic states, in our DFT code, 31 runs (576 atoms): 48 to 140 s each on one H100.", "relaxations with a learned potential, and not DFT, 10 runs (576 atoms): 3 to 9 s each on one shared H100.", "r²SCAN relaxation of the host after the guest has left, in the dipole's cell, with a search for lower electronic states, in our DFT code (576 atoms): 67 s on one H100.", "HSE06 single point of the defect in the dipole's cell, with a search for lower electronic states, in our DFT code, 3 runs (576 atoms): 109 to 114 s each on one H100.", "HSE06 single point of the host alone in the dipole's cell, with a search for lower electronic states, in our DFT code (576 atoms): 86 s on one H100.", "r²SCAN relaxation of carriers that the clean core traps, in the dipole's cell, with a search for lower electronic states, in our DFT code, 2 runs (576 atoms): 45 to 58 s each on one H200.", "HSE06 single point of carriers that the clean core traps, in the dipole's cell, with a search for lower electronic states, in our DFT code (576 atoms): 82 s on one H200.", "dielectric-dependent r²SCAN hybrid single point of the defect in the dipole's cell, with a search for lower electronic states, in our DFT code (576 atoms): 138 s on one H100.", "dielectric-dependent r²SCAN hybrid single point of the host alone in the dipole's cell, with a search for lower electronic states, in our DFT code (576 atoms): 116 s on one H200.", "r²SCAN relaxation of the host alone in the perfect supercell, with a search for lower electronic states, in our DFT code (576 atoms): 35 s on one H200.", "r²SCAN relaxation of the defect in the perfect supercell, with a search for lower electronic states, in our DFT code, 13 runs (576 atoms): 47 to 135 s each on one H100.", "HSE06 single point of the defect in the perfect supercell, with a search for lower electronic states, in our DFT code, 5 runs (576 atoms): 107 to 122 s each on one H100.", "HSE06 single point of the host alone in the perfect supercell, with a search for lower electronic states, in our DFT code (576 atoms): 79 s on one H200.", "dielectric-dependent r²SCAN hybrid single point of the defect in the perfect supercell, with a search for lower electronic states, in our DFT code (576 atoms): 141 s on one H100.", "dielectric-dependent r²SCAN hybrid single point of the host alone in the perfect supercell, with a search for lower electronic states, in our DFT code (576 atoms): 112 s on one H200."]}